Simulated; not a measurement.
{"step": "MoOCl* → MoCl* + O*", "face": "Mo₅Si₃(110)", "about": "Part of a network of reactions for the thermal atomic layer deposition of Mo5Si3 on itself. The slab was cut from the crystal at rev-vdW-DF2's lattice (a = 9.661, c = 4.905 Å), and is 6.8 Å thick, with its lowest 39% of atoms held and Si outermost. In rev-vdW-DF2 it had the lowest surface energy of 18 endings of 3 low-index faces that aren't polar, each in its smallest cell, at chemical potentials midway between those of the film's equilibria with its two neighbouring solids. In rev-vdW-DF2's tests of this slab with Cl, CO and an adatom, a finer k-mesh than the energies' moved an energy of adsorption by up to 0.01 eV (0.7%), a wider cell (where the site was the same) by 0.010 eV (0.5%), and more held layers by 0.11 eV (5.8%), where the percentages are of those energies' mean size.", "method": "Plane-wave PAW DFT in our DFT code. rev-vdW-DF2 made the structures and vibrations, from starts that learned potentials proposed, and r²SCAN+rVV10, optB88-vdW and RPBE are single points on those structures. optB88-vdW is close kin to rev-vdW-DF2, so their agreement shows little, and RPBE has no dispersion, so it binds large fragments too weakly. A star marks what is adsorbed. Each fragment is alone in its cell on a clean face, where a film that grows is crowded and rough. Energies are electronic, with no zero-point energy unless they say so. The slab is Mo30Si24, with its lowest 21 atoms held, in a cell of 1.01 nm² by 22.5 Å, with a dipole correction. Its k-mesh is 2×2 shifted for structures and 3×3 for energies, which are extrapolated from a Gaussian smearing of 0.2 eV. Each energy had a search for lower electronic states. rev-vdW-DF2's also tested for a magnet, and the other methods have spin only where it found one. Wavenumbers are with the slab held still, so by the reduced mass the stretch of a bond to one of its atoms is too low, by up to about half where that atom is much the lighter. Reactants and products are each at their lowest found, and apart, from runs that aren't among those timed here. Atoms count as bonded within 1.22 times the sum of their covalent radii plus 0.1 Å, and hollows of different stacking aren't told apart.", "search": "The learned potential PET-MAD began 18 scans and 40 guesses with the bonds half made, and refined the lowest, which it also tried at 24 other places. Another learned potential climbed from 32 copies of the lowest tops. DFT tried 3 of the lowest paths, and a lower one may exist. Moves between sites and conformers are taken to be faster than the step. One calculator jumped between all these structures, which is the likely cause of any warning on its trajectory's energy.", "known_errors": ["Against 15 barriers of small molecules on Ru, Rh, Ir and NiAl, derived from measurements (three are those of functionals that match molecular beams, one of them RPBE), the mean absolute error was 0.41 eV (46% of the mean size) in rev-vdW-DF2, 0.50 (55%) in r²SCAN+rVV10, 0.35 (39%) in optB88-vdW and 0.16 (18%) in RPBE. On average rev-vdW-DF2 put the 7 from the gas 0.56 eV (77%) too low, the 5 splittings on the surface 0.29 eV (31%) too low and the 3 recombinations 0.28 eV (22%) too high. In rev-vdW-DF2, 29 differences between them of over 0.2 eV (0.87 on average) were 58% off, and 86% had the right sign. So rev-vdW-DF2 missed our pass mark (0.2 eV and 25%, with differences under 50% off and 85% right in sign). RPBE met it. Trends between faces are barely tested. No measured case had a halogen, a precursor or a large ligand, or was on Mo or a silicide.", "In all 26 whole reactions that were checked against tabulated enthalpies (of metal halides, carbonyls and RuO₄), all four methods put the way from the gaseous precursor to the film too far uphill, by a mean 1.6 to 1.9 eV a molecule (47% to 57% of the mean size). Their spread doesn't show this error, and how it's shared among the steps is unknown.", "A random 162 steps were searched again on PET-MAD alone, about three times as hard and from another seed. In rev-vdW-DF2 its top was over 0.1 eV lower (about 14% of a typical barrier) in 24, and that much higher in 11. Only 10 of the lower ones were converged saddles that lead to the products, and those were at most 0.5 eV lower.", "As a test of the program alone, VASP made r²SCAN+rVV10 single points on the same structures for 1099 steps of smaller fragments without spin. Its barriers differed from our DFT code's by a mean 0.004 eV (0.6% of their mean size), and by at most 0.03."], "outcome": "The top is a saddle that was converged on DFT's forces, with a negative curvature along its mode. DFT relaxations from its two sides gave the structures before and after it. Those could stop at 0.05 eV/Å, so either may be a shelf and no true minimum.", "top_above_the_reactants_eV": {"rev-vdW-DF2": 0.21, "r²SCAN+rVV10": 0.22, "optB88-vdW": 0.18, "RPBE": -0.11, "range": "0.33 eV, 183% of their mean size (0.04 eV without RPBE)"}, "reaction_energy_eV": {"rev-vdW-DF2": -0.28, "r²SCAN+rVV10": -0.35, "optB88-vdW": -0.31, "RPBE": -0.57, "range": "0.29 eV, 77% of their mean size (0.07 eV without RPBE)", "signs": "agree"}, "rates": {"about": "By transition-state theory, at kT/h over the highest in free energy of the top and the two sides, with no tunnelling, diffusion or count of equivalent paths. Where two fragments meet, a constant is per site, and is to be multiplied by both coverages. The adsorbate's atoms vibrate harmonically on a rigid slab, with imaginary modes and those under 50 cm⁻¹ raised to that, which understates the entropy of what is loosely bound.", "°C": [200, 300, 400], "forward": {"rev-vdW-DF2_zero_point_change_to_the_top_eV": -0.01, "rev-vdW-DF2_prefactor_over_the_top_at_300_°C_per_s": "1.9e+13", "log10_rate_constant_per_s": {"rev-vdW-DF2": [11.0, 11.5, 11.7], "r²SCAN+rVV10": [11.0, 11.4, 11.7], "optB88-vdW": [11.4, 11.7, 12.0], "RPBE": [13.0, 13.1, 13.1], "range": [2.0, 1.7, 1.4], "range_without_RPBE": [0.4, 0.3, 0.3]}}, "backward": {"rev-vdW-DF2_zero_point_change_to_the_top_eV": -0.02, "rev-vdW-DF2_prefactor_over_the_top_at_300_°C_per_s": "6.0e+12", "log10_rate_constant_per_s": {"rev-vdW-DF2": [7.7, 8.6, 9.3], "r²SCAN+rVV10": [6.9, 8.0, 8.7], "optB88-vdW": [7.7, 8.6, 9.2], "RPBE": [6.5, 7.7, 8.5], "range": [1.2, 0.9, 0.8], "range_without_RPBE": [0.8, 0.6, 0.6]}}}, "in_rev-vdW-DF2": {"apart": {"MoOCl*": "Mo to 3 Mo and 3 Si; Cl to 2 Mo; O to 2 Mo", "MoCl*": "Mo to 3 Mo and 3 Si", "O*": "O to 2 Mo and 1 Si"}, "along_the_path": {"before": {"eV_against_the_top_on_the_structures_mesh": -0.2, "parting_Mo1–O3_Å": 2.12, "bonded": "Mo to 3 Mo and 3 Si; O to 2 Mo"}, "top": {"eV_against_the_top_on_the_structures_mesh": 0.0, "parting_Mo1–O3_Å": 3.36, "bonded": "Mo to 3 Mo and 3 Si; O to 2 Mo"}, "after": {"eV_against_the_top_on_the_structures_mesh": -0.47, "parting_Mo1–O3_Å": 4.0, "bonded": "Mo to 3 Mo and 3 Si; O to 2 Mo and 1 Si"}}, "at_the_top": {"bonds_to_the_slab_Å": {"Mo1–Si(s)": [2.41, 2.44, 2.44], "Mo1–Mo(s)": [2.82, 3.02, 3.09], "O3–Mo(s)": [1.91, 1.99]}, "own_bonds_Å": {"Mo1–Cl2": 2.26}, "bader_charge_e": -0.96, "bader_charges_e": {"Mo1": 0.53, "Cl2": -0.51, "O3": -0.98}, "work_function_eV": {"clean": 4.92, "with_it": 5.34}, "d_band_centre_of_the_bonded_atoms_when_clean_eV": -0.34, "largest_move_of_a_slab_atom_Å": 0.24, "wavenumbers_cm-1": "19 42 57 136 164 212 389 402 562", "structure_Å": "Mo1 0.00 0.00 0.82; Cl2 -0.59 -0.42 2.96; O3 -3.24 0.80 0.39; Mo(s) 0.67 0.63 -2.06; Si(s) -0.98 -1.26 -0.99; Mo(s) -1.79 1.43 -0.83; Mo(s) 1.67 -1.86 -1.00; Si(s) 2.25 0.55 0.07; Si(s) 0.52 2.27 0.10; Mo(s) -3.79 -0.49 -0.91"}}, "notes": ["In RPBE the top lies below the reactants or the products, so the barrier is only the rise to the higher of those."], "doubts": ["Some of these results are doubtful; see the notes after them."], "notes_on_the_results": {"doubts": ["On a rigid slab the saddle has no imaginary mode, so its lowest one is left out of the rates."]}, "run_times": ["a search for a fragment's poses with the learned potential PET-MAD (57 atoms): 390 s on 16 vCPUs (Intel Xeon).", "a search for a step's saddles with the learned potential PET-MAD (57 atoms): 305 s on 16 vCPUs (AMD EPYC).", "rev-vdW-DF2 search for a saddle and its ends in our DFT code, with the learned potential PET-MAD choosing the steps, 2 runs (57 atoms): 293 to 573 s each on 16 vCPUs (AMD EPYC).", "rev-vdW-DF2 relaxation of a slab in our DFT code (54 atoms): 20 s on 16 vCPUs (AMD EPYC).", "rev-vdW-DF2 single point on a slab in our DFT code, with a search for lower electronic states, 3 runs (54 to 57 atoms): 14 to 143 s each on 16 vCPUs (AMD EPYC, Intel Xeon).", "r²SCAN+rVV10 single point on a slab in our DFT code, with a search for lower electronic states, 2 runs (54 to 57 atoms): 83 to 105 s each on 16 vCPUs (AMD EPYC, Intel Xeon).", "optB88-vdW single point on a slab in our DFT code, with a search for lower electronic states, 2 runs (54 to 57 atoms): 19 to 25 s each on 16 vCPUs (AMD EPYC).", "RPBE single point on a slab in our DFT code, with a search for lower electronic states, 2 runs (54 to 57 atoms): 16 to 41 s each on 16 vCPUs (AMD EPYC, Intel Xeon).", "searches for saddles and their ends with a learned potential, and not DFT (57 atoms): 36 s on one shared H100.", "rev-vdW-DF2 force constants of an adsorbate by finite differences in our DFT code (57 atoms): 210 s on 16 vCPUs (AMD EPYC)."]}